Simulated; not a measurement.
{"formula": "Y2AuSn", "space_group": "P2_1/m", "property": "Bader charges", "method": {"name": "r²SCAN, with Bader's analysis of the density", "program": "our DFT code", "known_error": "In our tests on over 100 crystals, our DFT code's and VASP's mean charges of an element differed by 0.01 e in the median, and by about 0.3 e at most, in perchlorates, where our DFT code's match a calculation with all the electrons."}, "notes": ["A Bader charge is not an oxidation state: in a salt it's usually smaller, and in an alloy it also counts how the atoms share the space.", "Our own script averages the atoms' charges, and gives any maximum of the density on a bond between two like atoms of a non-metal or metalloid to those atoms.", "Electrons between the atoms, as in an electride, count as an atom's unless the density has a maximum there.", "The values leave out spin–orbit coupling."], "caution": "The crystal's structure or ground state is in some doubt; see the notes after the results.", "values": {"mean_charges_e": {"Y": 1.69, "Au": -1.85, "Sn": -1.53}, "mean_basin_volumes_Å3": {"Y": 17.1, "Au": 33.5, "Sn": 36.4}}, "structure": {"cell": {"a": 6.063, "b": 4.421, "c": 8.305, "beta": 110.71}, "sites": [["Y", "2e", 0.2108, 0.25, 0.4384], ["Y", "2e", 0.224, 0.25, 0.9185], ["Au", "2e", 0.677, 0.25, 0.2964], ["Sn", "2e", 0.6694, 0.25, 0.7911]], "relaxed_in": "r²SCAN", "starting_structure": "a calculated one from the Alexandria database"}, "ground_state": {"method": "r²SCAN", "program": "our DFT code", "energy_above_hull_meV_per_atom": 25, "magnetic_order": "none"}, "notes_on_the_results": {"notes": ["The remaining notes are on the crystal's structure and ground state.", "Another structure of this formula, one from OQMD in space group Amm2, lies 8 meV per atom below the crystal."]}, "run_times": {"this_property": ["Our DFT code, r²SCAN single point with Bader charges (8 atoms, 432 k-points): 12 s on 16 vCPUs (AMD EPYC)."]}}